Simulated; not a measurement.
{"formula": "CoP3", "space_group": "Im-3", "property": "electron–phonon coupling and superconductivity", "method": {"name": "An attempt at harmonic phonons and their coupling to the electrons by linear response in r²SCAN, without spin–orbit coupling, and then at the isotropic Eliashberg equations, with an assumed μ* of 0.13, the conventional value (arXiv:cond-mat/9604124), which we take at the phonons' root mean square energy", "program": "dft"}, "notes": ["The DFT code relaxed the crystal again in r²SCAN, where its volume is the same. Linear response gave its harmonic phonons and their coupling to the electrons, on a mesh that stands for a supercell 13 Å wide. The electrons' smearing of 0.4 eV, with which the phonons were calculated, can hide a weak charge-density wave. For the sums over the Fermi surface, the phonons and their coupling were interpolated onto a much denser mesh."], "caution": "Some of these results are doubtful; see the notes after them.", "structure": {"cell": {"a": 7.69}, "sites": [["Co", "8c", 0.25, 0.25, 0.25], ["P", "24g", 0, 0.1455, 0.3478]], "relaxed_in": "r²SCAN", "starting_structure": "a measured one from the Crystallography Open Database"}, "values": {"electron_phonon_coupling_lambda": null, "superconducting_temperature_K": null}, "ground_state": {"method": "r²SCAN", "program": "dft", "energy_above_hull_meV_per_atom": 0, "magnetic_order": "none"}, "notes_on_the_results": {"notes": ["No value is given. It is a semimetal or a poor metal, with a plasma energy of 0.3 eV in r²SCAN, whose few carriers depend too much on the functional and the mesh.", "The run's numbers follow all the same. They may be far off.", "Coupling: λ = 0.01, with 0.01 states per eV per atom at r²SCAN's Fermi level. The phonons that couple have a logarithmic mean of 37.0 meV and a root mean square of 42.5 meV, so λ⟨ω²⟩ = 16 meV². That product goes inversely as the mass of the atoms that move, so it weighs light atoms most, and compares the strength of scattering only between crystals of like masses. The highest phonon is 60.5 meV.", "Phonons under 39.9 meV give half of λ. By wavevector, the 14% of the zone that couples most strongly gives half. The three lowest of the 48 branches give 11%. By the atoms that move, Co gives 0.00 and P gives 0.01.", "Transition: the isotropic Eliashberg equations give none down to 0.1 K with an assumed repulsion of μ* = 0.13, or even 0.10.", "The coupling makes the electrons 1 + λ = 1.01 times as heavy, and with that their heat capacity over the temperature is γ = 0.12 mJ/(mol K²) per formula unit. The bands alone give a plasma energy of E = 0.3 eV and a Fermi speed of v = 0.17 × 10⁶ m/s, in the mean over directions. With no isotropic transition, no gap, penetration depth or coherence length is given.", "With an eighth of the points on the mesh for the Fermi surface, λ comes out 48% higher. That is usually mostly the coarser mesh's own error, and no error bar. The density of states on the mesh for the Fermi surface is 4% above the converged one, so λ is probably about as much too high. The figure that is given for the states at the Fermi level is the converged one, and not the mesh's. The phonons' own mesh wasn't refined.", "The remaining notes are on the crystal's structure and ground state.", "The ground state's bands, in r²SCAN, touch or overlap only slightly, and that functional can close a real gap."], "on_the_method": {"known_error": "In our tests on 39 superconductors it gave 0.3 to 5.5 times the measured transition temperature, and typically 1.3 times, on 20 its λ was typically 1.5 times the value inferred from experiment, and a few metals that hardly superconduct, or don't, got transitions of up to 12 K. Those runs had passed the checks that this one failed."}}, "run_times": {"this_property": ["r²SCAN single point, 2 runs (16 atoms): 7 s (8×8×8 k-mesh) and 9 s (4×4×4 k-mesh) on 4 vCPUs.", "r²SCAN relaxation (16 atoms, 6×6×6 k-mesh, 2 steps): 5 s on 16 vCPUs (AMD EPYC).", "r²SCAN DFPT electron–phonon coupling with its ground state, Boltzmann resistivity and Eliashberg equations (16 atoms, 4×4×4 k-mesh, 2×2×2 q-mesh, 12×12×12 fine k- and q-mesh): 56 min on 60 vCPUs (AMD EPYC).", "Together these used 56 vCPU-hours."]}}